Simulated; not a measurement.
{"material": "amorphous Hf₆₈Ti₁₇Si₁₅ oxide", "family": "amorphous high-κ oxides", "design": {"base": "Hf", "second": "Ti", "second_percent": 17, "third": "Si", "third_percent": 15, "fourth": null, "fourth_percent": 0, "nitrogen": 0}, "nominal_atomic_percent": {"Hf": 22.67, "O": 66.67, "Si": 5.0, "Ti": 5.67}, "method": "The learned potential PET-MAD-S 1.6 cooled 6 melts of about 100 atoms (starting temperature 4000 to 4500 K) at 88 to 98 K/ps, with its pressure corrected to DFT's, to 45% of their starting temperature, and then to 300 K in a few ps. r²SCAN+rVV10 then relaxed each glass's atoms and volume at 0 K. Springs kept the hot anions from pairing. So fast a quench leaves more disorder than a real glass has, and the composition may really crystallise or unmix. VASP then calculated the cells in r²SCAN+rVV10 at one k-point, without spin. A cell counts as relaxed if no force is over 0.15 eV/Å. A learned potential proposes how the ions follow a strain or a field, and directions in which it slides are pinned. That can leave one cell's modulus a fifth too high. The moduli are Voigt's averages, an upper bound. Neighbours are counted within 1.32 times the cation's usual distance to its three nearest anions, and their means are over the cations. The mean bond length averages each kind of bond's median. The formation energy is from the elements' crystals and molecules, whose runs had their own cutoff and k-meshes, with no correction. The electrons' responses are plain r²SCAN's. The spectrum is of independent electrons on a finer mesh, with the empty bands raised by HSE06's shift. Tauc's line is fitted where α is 30,000 to 200,000 per cm, and no gap is given where it ends well below the cells' lowest transitions. The index is at 633 nm, from ε∞ in a finite field, with that spectrum's dispersion.", "check_against_measurements": {"summary": "Against measurements on dense films and bulk glasses of oxides and oxynitrides, this method's mean error, and its root-mean-square error in a change, were: density 1% low and 5% (45 cases); Young's modulus 18% low and 21% (29 cases); index 1% high and 3% (34 cases); dielectric constant κ 3% low and 37% (76 cases); Tauc gap 13% low and 23% (31 cases, and 1 with no value). Over amorphous materials of all sorts, they were 1% high and 2% for 50 bond lengths, and 1% high and 13% for 53 coordination numbers. No formation energy or thermal conductivity was compared.", "properties": {"density": {"bar": "met", "least_change_taken_as_resolved": "12%"}, "Young's modulus": {"bar": "missed, with an error in a change of 21% (23% among films), against a bar of 11% and 64% for predicting no change", "least_change_taken_as_resolved": "26%"}, "refractive index": {"bar": "missed, with an error in a change of 4.1% among films, against a bar of 3.5% and 19% for predicting no change", "least_change_taken_as_resolved": "7%"}, "dielectric constant κ": {"bar": "missed, with an error in a change of 37% (45% among films), against a bar of 15% and 90% for predicting no change", "least_change_taken_as_resolved": "57%"}, "Tauc gap": {"bar": "missed, with an error in a change of 23%, against a bar of 9% and 39% for predicting no change", "least_change_taken_as_resolved": "26%"}, "mean bond length": {"bar": "missed, with an error in a change of 2.7% among films, against a bar of 2% and 22% for predicting no change", "least_change_taken_as_resolved": "4%"}, "mean coordination number": {"bar": "missed, with an error in a change of 13% (15% among films), against a bar of 10% and 69% for predicting no change", "least_change_taken_as_resolved": "17%"}}}, "density_g_per_cm3": {"mean": 7.53, "standard_error": 0.092, "cells": 6}, "youngs_modulus_gpa": {"mean": 133.264, "standard_error": 4.241, "cells": 6}, "refractive_index": {"mean": 2.059, "standard_error": 0.022, "cells": 4}, "static_dielectric_constant": {"mean": 18.011, "standard_error": 1.494, "cells": 4}, "tauc_gap_ev": {"mean": 4.393, "standard_error": 0.127, "cells": 4}, "mean_coordination": {"mean": 5.945, "standard_error": 0.065, "cells": 6}, "mean_bond_length_angstrom": {"mean": 2.033, "standard_error": 0.003, "cells": 6}, "formation_energy_ev_per_atom": {"mean": -3.524, "standard_error": 0.005, "cells": 6}, "reuss_lower_bound_on_youngs_modulus_gpa": 123.907, "neighbours": {"Hf": {"O": {"number": 6.474, "median_distance_angstrom": 2.109}}, "O": {"Hf": {"number": 2.206, "median_distance_angstrom": 2.109}, "Si": {"number": 0.306, "median_distance_angstrom": 1.638}, "Ti": {"number": 0.46, "median_distance_angstrom": 1.927}}, "Si": {"O": {"number": 4.1, "median_distance_angstrom": 1.638}}, "Ti": {"O": {"number": 5.441, "median_distance_angstrom": 1.927}}}, "spectrum": {"note": "Near and below the gap it includes the defect states that so fast a quench leaves.", "photon_energy_ev": [3.4, 3.9, 4.4, 4.9, 5.4, 5.9, 6.4, 6.9, 7.4], "epsilon_2": [0.0, 0.0, 0.013, 0.222, 0.886, 1.536, 2.034, 2.599, 3.437]}, "notes_on_the_results": {"remarks": ["HSE06's highest filled and lowest empty levels at Γ, which may be a defect's, lie 4.44, 4.25, 4.48, 4.58 eV apart in the cells. It puts the six levels on each side of the gap 1.26 eV further apart, on average, than r²SCAN does.", "Tauc's line is fitted to the cells' mean r²SCAN spectrum of independent electrons, raised by that much, where α is 30,000 to 200,000 cm⁻¹. α first reaches 10,000 cm⁻¹ at 4.75 eV and 100,000 cm⁻¹ at 5.45 eV.", "The cells' own indices are 2.031, 2.118, 2.023, 2.061, and those cells' mean density is 7.562 g/cm³."]}, "run_times": ["melt and quench on the learned potential PET-MAD-S 1.6 (with VASP's single points, to correct its pressure), 6 runs (99 to 102 atoms): 4,609 to 5,440 s each on 4 vCPUs (AMD EPYC, Intel Xeon).", "r²SCAN+rVV10 relaxation in VASP, 6 runs (99 to 102 atoms): 192 to 1,218 s each on 16 vCPUs (AMD EPYC, Intel Xeon).", "r²SCAN response to a field in VASP, 4 runs (99 to 102 atoms): 897 to 1,732 s each on 16 vCPUs (AMD EPYC, Intel Xeon).", "r²SCAN+rVV10 force constants in VASP, 4 runs (99 to 102 atoms): 402 to 1,192 s each on 16 vCPUs (AMD EPYC, Intel Xeon).", "r²SCAN+rVV10 elastic constants in VASP, 6 runs (99 to 102 atoms): 1,011 to 2,138 s each on 16 vCPUs (AMD EPYC, Intel Xeon).", "HSE06 levels in VASP, 4 runs (99 to 102 atoms): 97 to 236 s each on 16 vCPUs (AMD EPYC, Intel Xeon).", "r²SCAN optical spectrum in VASP, 4 runs (99 to 102 atoms): 357 to 959 s each on 16 vCPUs (AMD EPYC, Intel Xeon)."]}